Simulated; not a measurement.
{"formula": "KAuCl4", "space_group": "P2_1/c", "property": "Seebeck coefficient against doping and temperature", "of": {"carriers": "holes"}, "method": {"name": "Boltzmann equation at a constant relaxation time, on HSE06's bands with spin–orbit coupling, as our own script fitted them to its levels and r²SCAN's", "program": "The DFT code and BoltzTraP2 26.3.1", "known_error": "In our only tests with gaps over 1 eV in r²SCAN, on three oxides and TiCoSb, whose gaps reach 2.2 eV, it fell short of all 14 measured coefficients, typically by a third. Our checks add no k-points between the lines that a note describes, so a value can occasionally be off by several times what they show, above all where many bands cross near an edge, as in a supercell."}, "notes": ["Each mass is that of one parabolic band with as many holes and the same conductivity or Seebeck coefficient.", "The values without an axis are for grains of all orientations side by side. In so low a symmetry the axes are the conductivity's principal ones, which are found anew at each doping and temperature.", "While one sign of carrier conducts, the coefficient depends on how the relaxation time changes with energy, and not on its length. The second set of values has scattering in proportion to the density of states, which in doped crystals missed measurements by more, nearly always falling short, and sometimes had the wrong sign.", "The highest power factor is sought among the dopings of 10¹⁷ to 10²¹ per cm³ that give the coefficient the carriers' own sign, and leave the Fermi level within 0.5 eV of the gap.", "Doping only moves the Fermi level in the static crystal's bands, which is crude at 10²¹ per cm³. Phonon drag and polarons are left out, and whether the crystal can be so doped or so heated isn't calculated.", "The remaining notes are on the crystal's structure and ground state.", "In our tests on compounds of Rh, Ir, Pd, Pt or Au with oxygen or a halogen, the gap in r²SCAN+rVV10 was typically 30 to 50% narrower than HSE06's, which may itself be too wide."], "values": {"net_doping_per_cm3": [1e+18, 1e+19, 1e+20, 1e+21], "seebeck_coefficient_microvolt_per_K": {"300 K": [669, 471, 274, 87], "600 K": [732, 533, 335, 139], "900 K": [770, 572, 374, 177]}, "seebeck_coefficient_with_scattering_by_density_of_states_microvolt_per_K": {"300 K": [618, 420, 226, 59], "600 K": [699, 500, 303, 112], "900 K": [743, 544, 346, 152]}, "seebeck_coefficient_by_axis_microvolt_per_K": {"best conducting": {"300 K": [660, 462, 264, 69], "600 K": [709, 511, 312, 110], "900 K": [740, 541, 343, 147]}, "second": {"300 K": [660, 462, 265, 144], "600 K": [785, 586, 388, 187], "900 K": [811, 613, 414, 207]}, "third": {"300 K": [719, 521, 328, 78], "600 K": [731, 532, 335, 144], "900 K": [783, 584, 386, 196]}}, "conductivity_over_relaxation_time_1e18_per_ohm_m_s": {"300 K": [0.0058, 0.058, 0.56, 4.2], "600 K": [0.0037, 0.036, 0.36, 2.9], "900 K": [0.0026, 0.026, 0.26, 2.2]}, "conductivity_over_relaxation_time_by_axis_1e18_per_ohm_m_s": {"best conducting": {"300 K": [0.011, 0.11, 1.0, 7.3], "600 K": [0.006, 0.06, 0.59, 4.4], "900 K": [0.0038, 0.038, 0.37, 3.0]}, "second": {"300 K": [0.004, 0.039, 0.38, 2.8], "600 K": [0.0026, 0.026, 0.26, 2.5], "900 K": [0.0023, 0.023, 0.23, 2.2]}, "third": {"300 K": [0.0026, 0.026, 0.26, 2.6], "600 K": [0.0024, 0.024, 0.23, 1.8], "900 K": [0.0017, 0.017, 0.17, 1.5]}}, "fermi_level_below_the_valence_band_top_eV": {"300 K": [-0.14, -0.08, -0.02, 0.06], "600 K": [-0.35, -0.23, -0.11, 0.03], "900 K": [-0.57, -0.39, -0.21, -0.01]}, "conductivity_mass_in_electron_masses": {"300 K": [4.9, 4.9, 5.0, 6.7], "600 K": [7.7, 7.7, 7.9, 9.6], "900 K": [11, 11, 11, 13]}, "seebeck_mass_in_electron_masses": {"300 K": [3.9, 3.9, 3.8, 3.1], "600 K": [3.2, 3.2, 3.1, 2.7], "900 K": [2.8, 2.8, 2.8, 2.6]}, "highest_power_factor_over_relaxation_time_1e10_W_per_m_K2_s": {"300 K": 5.3, "600 K": 6.4, "900 K": 7.0}, "doping_at_that_power_factor_per_cm3": {"300 K": 3e+20, "600 K": 5e+20, "900 K": 8e+20}, "seebeck_coefficient_at_that_power_factor_microvolt_per_K": {"300 K": 179, "600 K": 191, "900 K": 193}, "gap_of_these_bands_eV": 2.59}, "structure": {"cell": {"a": 8.537, "b": 6.308, "c": 12.076, "beta": 96.08}, "sites": [["K", "4e", 0.2085, 0.0504, 0.6816], ["Au", "2a", 0, 0, 0], ["Au", "2b", 0.5, 0, 0], ["Cl", "4e", 0.0995, 0.5494, 0.6831], ["Cl", "4e", 0.1334, 0.7035, 0.9512], ["Cl", "4e", 0.3275, 0.2415, 0.4287], ["Cl", "4e", 0.4921, 0.6587, 0.3281]], "relaxed_in": "r²SCAN+rVV10", "starting_structure": "a measured one from the Crystallography Open Database"}, "ground_state": {"method": "r²SCAN+rVV10", "program": "dft", "energy_above_hull_meV_per_atom": 0, "magnetic_order": "none"}, "notes_on_the_results": {"notes": ["The bands are r²SCAN's, corrected by a fit to HSE06's own levels at 35 k-points. Near the edges the fit misses a point that is left out of it by about 2 meV, on average.", "The bands have a gap of 2.59 eV, against a gap of 1.58 eV in r²SCAN with spin–orbit coupling.", "The sums count the calculated bands' states within 1.2 eV of the band edges, with BoltzTraP2's limit on the Fermi function's argument (fd._FD_XMAX) set to 60. For the second set, our script finds the mean squared velocity at each energy in bins of 0.005 meV, on up to eight randomly shifted k-meshes.", "BoltzTraP2 interpolated the bands from 1,116 k-points that symmetry leaves distinct, and misses further points near the edges by about 1 meV. The crystal's lattice planes lie up to 12.0 Å apart, so each k-point near a band edge was put on a line of 16 across the zone, at right angles to those planes. As a check, the sums were repeated with lines of half as many, and with a Fourier series that is smoother from one line to the next, each time with other random shifts. That changes the given tables of Seebeck coefficients and conductivities by 1% or less, with a coefficient's size taken as at least 86 μV/K and at most 500."]}, "run_times": {"this_property": ["r²SCAN single point (24 atoms, 18 k-points): 23 s on 4 vCPUs (AMD EPYC).", "r²SCAN single point (24 atoms, 60 k-points): 12 s on 16 vCPUs (AMD EPYC).", "r²SCAN single point with band energies (24 atoms, 18 k-points, bands at 66 k-points): 20 s on 16 vCPUs (AMD EPYC).", "r²SCAN single point with band energies (24 atoms, 18 k-points, bands at 5 k-points): 23 s on 4 vCPUs (AMD EPYC).", "r²SCAN+SOC single point with band energies, 6 runs (24 atoms, 18 k-points): from 23 s (bands at 5 k-points) to 1.8 min (bands at 55 k-points) on 16 vCPUs (Intel Xeon), summing to 5.7 min.", "Gaussian-process model of a hybrid's correction to the bands, 3 runs: 1 s each on 4 vCPUs (AMD EPYC), summing to 3 s.", "HSE06+SOC single point with band energies, 5 runs (24 atoms, 8 k-points, bands at 6 k-points, light settings): 1.8 to 2.9 min each on 32 vCPUs (Intel Xeon), summing to 12 min.", "r²SCAN+SOC single point with band energies, 15 runs (24 atoms, 18 k-points): from 67 s to 3.6 min (both of those: bands at 68 k-points) on 16 vCPUs (Intel Xeon), summing to 28 min.", "BoltzTraP2, band interpolation and Boltzmann transport, 3 runs (24 atoms, 27 bands): from 18 s to 20 s (both of those: 1,116 irreducible k-points) on 4 vCPUs (Intel Xeon), summing to 57 s.", "Together these used 16 vCPU-hours."]}}